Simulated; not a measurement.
{"formula": "YPtZn11", "space_group": "C2/m", "property": "optical response and colour of a metal", "method": {"name": "r²SCAN", "program": "dft", "known_error": "In our tests on 21 metals, its reflectance near 633 nm missed the measured one by 4 percentage points in the median, but by 19 to 28 in copper, TiN and AuAl₂, and in an earlier test by 38 in VN."}, "notes": ["The spectrum is that of independent particles, without local fields or spin–orbit coupling. The free electrons' damping isn't calculated, but taken as 0.1 eV. The transitions between bands are smeared by 0.1 eV, and their lifetimes, which would smooth peaks and dips, are left out.", "A reflectance is a flat surface's at normal incidence, and the colour is that of its mirror reflection in daylight. They and ε are means over polarisations. The film is free-standing and has that mean ε, and the sunlight is AM1.5G. The sphere is far smaller than the wavelength, and a value for a range is a mean over photon energy. The dip is the lowest clear local minimum from 390 to 750 nm, and its place is only rough.", "The lowest plasmon is taken as the first energy at which ε₁ rises through zero with an ε₂ under 2, or under 5 if that zero is sharp. The strongest peak of energy loss can lie far higher. Over 8 eV ε₁ often grazes zero, so the plasmon can be many eV wide, and another zero could have counted. Its energy hasn't been tested against measurement."], "structure": {"cell": {"a": 5.111, "b": 12.517, "c": 6.686, "beta": 111.79}, "sites": [["Y", "2a", 0, 0, 0], ["Pt", "2c", 0, 0, 0.5], ["Zn", "2d", 0, 0.5, 0.5], ["Zn", "4e", 0.25, 0.25, 0], ["Zn", "8j", 0.1044, 0.3903, 0.2153], ["Zn", "8j", 0.1664, 0.1766, 0.3545]], "relaxed_in": "r²SCAN", "starting_structure": "a calculated one from the Alexandria database"}, "values": {"unscreened_plasma_energy_of_free_electrons_eV": 5.27, "least_unscreened_plasma_energy_over_polarisations_eV": 4.76, "polarisation_of_plasmon_and_onset": "in the direction in which the crystal conducts best", "lowest_plasmon_eV": 12.76, "interband_onset_eV": null, "reflectance_percent": {"450 nm": 56, "550 nm": 58, "633 nm": 66, "650 nm": 67}, "permittivity_at_633_nm": {"ε1": -11, "ε2": 18}, "dip_in_reflectance": {"wavelength_nm": 480, "reflectance_percent": 55}, "interband_ε2": {"0.5 eV": 118, "0.75 eV": 65, "1 eV": 41, "1.25 eV": 31, "1.5 eV": 25, "2 eV": 17, "3 eV": 17, "5 eV": 6.1}, "plasmonic_quality_−ε1/ε2_at_633_nm": 0.59, "colour_CIELAB": {"L*": 81, "a*": 4, "b*": 3, "C*": 5}, "sunlight_absorbed_by_an_opaque_piece_percent": 31, "daylight_through_a_10_nm_film_percent": 25, "width_of_hyperbolic_range_eV": 0.0, "absorption_of_a_small_sphere_in_water_um2_per_um3": {"400 to 700 nm": 14, "700 to 1350 nm": 3.8}, "mean_interband_ε2_from_800_to_2500_nm": 49}, "ground_state": {"method": "r²SCAN", "program": "dft", "energy_above_hull_meV_per_atom": 25, "magnetic_order": "none"}, "notes_on_the_results": {"notes": ["The free electrons' plasma energy is 5.27 eV (5.8 at 14° from a, 5.2 at 35° from c and 4.8 along b). The plasmon is given for light polarised in the direction in which the crystal conducts best. With the transitions between bands, the lowest plasmon lies at 12.76 eV, where that polarisation's ε₁ rises through zero and ε₂, with the free electrons' part, is 1.0.", "For light polarised in the direction in which the crystal conducts best, the ε₂ of the transitions between bands is already over 1 at 0.3 eV, the lowest energy that is looked at, so no onset is given. A clear window, in which it stays under 1 just above the plasmon, is looked for only where the plasmon lies under 5 eV.", "At 633 nm, depending on the polarisation, the reflectance runs from 63 to 69%, a contrast of 7 points by the unrounded values.", "The absorption of a small sphere of it in water has no strong, clear peak between 0.5 and 5 eV, but rises to 76 μm² per μm³ by 5 eV. The sphere's plasmon needs ε₁ near −3.5 and a small ε₂."]}, "run_times": {"this_property": ["r²SCAN single point with independent-particle optics (13 atoms, 375 k-points, 155 bands, k·p interpolation between the k-points): 67 s on 16 vCPUs (AMD EPYC)."]}}